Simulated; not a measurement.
{"formula": "K2TeBr6", "space_group": "Fm-3m", "property": "orbital make-up of the electronic states", "method": {"name": "r²SCAN+rVV10, with Löwdin's projections of the states", "program": "our DFT code", "known_error": "In our tests on 61 crystals, our DFT code and VASP agreed within 0.05 eV on a centre and 1 point on a share nine times in ten, but another choice of orbitals often changes a share by 10 to 60% of itself, and typically moves a centre by 0.1 eV, or by 0.3 for an early metal's d and 0.7 for a metal's p."}, "notes": ["Our DFT code projects the states on free atoms' orbitals, made orthogonal by Löwdin's method, and our own script averages over energy, so counts and shares are approximate.", "A shell's centre is the mean energy of the middle 80% of its filled states, over all its element's atoms, and its marks are the means around their 10% and 90% points. Its count includes its share of the bonds, so a formally empty shell has one too.", "Energies are from the valence-band top, and states are counted down to −17 eV. A shell may have gaps between its marks, so its centre is a mean and needn't be a level. Weight in a distant band can pull a mark far out, and the centre too.", "The shares of the highest filled and the lowest empty state are means over any states that are degenerate with them. Those within 0.3 eV can differ, since a flatter band nearby can outweigh that state.", "The rest of the states lies in shells that aren't named, such as most elements' outer s, or in no orbital, as between the atoms. Most metals' empty p shells aren't projected on, so their neighbours' counts and shares take in part of that weight.", "These states are calculated without spin–orbit coupling, which would split Br 4p and Te 5p.", "The remaining notes are on the crystal's structure and ground state.", "A real form can lie above another if it is made at high pressure or temperature. DFT can also misrank two forms, as r²SCAN puts rutile above anatase, and hcp Co above bcc.", "The gap of a halide in r²SCAN+rVV10 is typically 25 to 35% too narrow, by our tests."], "structure": {"cell": {"a": 10.621}, "sites": [["K", "8c", 0.25, 0.25, 0.25], ["Te", "4a", 0, 0, 0], ["Br", "24e", 0.2541, 0, 0]], "relaxed_in": "r²SCAN+rVV10", "starting_structure": "a calculated one from the Materials Project"}, "values": {"filled_shells": {"K 3p": {"electrons_per_atom": 6.0, "centre_eV": -13.01, "lower_mark_eV": -13.0, "upper_mark_eV": -13.0}, "Te 5s": {"electrons_per_atom": 2.0, "centre_eV": -10.89, "lower_mark_eV": -15.4, "upper_mark_eV": -1.4}, "Te 5p": {"electrons_per_atom": 2.9, "centre_eV": null, "lower_mark_eV": null, "upper_mark_eV": -4.1}, "Br 4p": {"electrons_per_atom": 5.4, "centre_eV": -1.85, "lower_mark_eV": -3.9, "upper_mark_eV": -0.8}}, "shares_within_0.3_eV_of_the_valence_band_top_percent": {"Br 4p": 84, "Te 5s": 15, "the rest": 1}, "shares_within_0.3_eV_of_the_conduction_band_bottom_percent": {"Te 5p": 53, "Br 4p": 38, "the rest": 8}, "shares_of_the_highest_filled_state_percent": {"Br 4p": 84, "Te 5s": 15, "the rest": 1}, "shares_of_the_lowest_empty_state_percent": {"Te 5p": 56, "Br 4p": 36, "the rest": 9}}, "ground_state": {"method": "r²SCAN+rVV10", "program": "our DFT code", "energy_above_hull_meV_per_atom": 23, "magnetic_order": "none"}, "notes_on_the_results": {"notes": ["Part of Te 5p lies far down, among the s bands, which pull its lower mark down to −12.4 eV, and can pull its centre too, which comes out at −5.20 eV, so neither is given as a value.", "The highest energy at which K 3p holds most of the states is −12.99 eV, and the next band begins 1.90 eV above that.", "The remaining notes are on the crystal's structure and ground state.", "The crystal lies 23 meV per atom above another structure of this formula, a measured one (COD 2107057) in space group P2_1/c."]}, "run_times": {"this_property": ["Our DFT code, r²SCAN+rVV10 single point with density of states (9 atoms, 4×4×4 k-mesh, 9×9×9 k-mesh for the density of states): 7 s on 16 vCPUs (AMD EPYC)."]}}